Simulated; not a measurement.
{"formula": "RbCuPaTe4", "space_group": "P2_1/m", "property": "orbital make-up of the electronic states", "method": {"name": "r²SCAN+rVV10, with Löwdin's projections of the states", "program": "our DFT code", "known_error": "In our tests on 61 crystals, our DFT code and VASP agreed within 0.05 eV on a centre and 1 point on a share nine times in ten, but another choice of orbitals often changes a share by 10 to 60% of itself, and typically moves a centre by 0.1 eV, or by 0.3 for an early metal's d and 0.7 for a metal's p."}, "notes": ["Our DFT code projects the states on free atoms' orbitals, made orthogonal by Löwdin's method, and our own script averages over energy, so counts and shares are approximate.", "A shell's centre is the mean energy of the middle 80% of its filled states, over all its element's atoms, and its marks are the means around their 10% and 90% points. Its count includes its share of the bonds, so a formally empty shell has one too.", "Energies are from the Fermi level, and states are counted down to −12 eV, or −17 for Rb 4p, Pa 6d, Te 5s and Te 5p. A shell may have gaps between its marks, so its centre is a mean and needn't be a level. Weight in a distant band can pull a mark far out, and the centre too.", "In reality the 5f states of Pa are much changed by spin–orbit coupling and by correlation, which are left out, so their figures are only a rough guide.", "Densities of states are of both spins, and are converged to about 5%, except beside narrow peaks and in dips. Those at the Fermi level are averaged over about 0.1 eV, so beside a steep edge they take in its tail.", "The empty d shell of Rb isn't projected on, though those of Ca, Sr and Ba are. So the other atoms' figures take in part of that weight, and can read up to about a fifth higher than they would beside one of those three.", "The rest of the states lies in shells that aren't named, such as most elements' outer s, or in no orbital, as between the atoms. Most metals' empty p shells aren't projected on, so their neighbours' counts and shares take in part of that weight.", "The d shell of Pa is wide enough to take in part of the neighbours' states, so its weight in the filled states and at the Fermi level can be too high.", "These states are calculated without spin–orbit coupling, which would split Rb 4p and Te 5p.", "The remaining notes are on the crystal's structure and ground state.", "Few compounds of Pa have been made, so a missing competing phase is likelier than usual.", "DFT can miss strong correlation in the 5f bands of protactinium, so the real states at the Fermi level may be quite different."], "values": {"filled_shells": {"Rb 4p": {"electrons_per_atom": 6.0, "centre_eV": -11.77, "lower_mark_eV": -12.0, "upper_mark_eV": -11.3}, "Cu 3d": {"electrons_per_atom": 9.7, "centre_eV": -2.96, "lower_mark_eV": -3.9, "upper_mark_eV": -1.6}, "Pa 6d": {"electrons_per_atom": 2.9, "centre_eV": null, "lower_mark_eV": null, "upper_mark_eV": -1.4}, "Pa 5f": {"electrons_per_atom": 1.8, "centre_eV": -1.51, "lower_mark_eV": -3.5, "upper_mark_eV": -0.5}, "Te 5s": {"electrons_per_atom": 1.7, "centre_eV": -11.22, "lower_mark_eV": -12.5, "upper_mark_eV": -8.3}, "Te 5p": {"electrons_per_atom": 4.4, "centre_eV": -2.8, "lower_mark_eV": -4.9, "upper_mark_eV": -1.1}}, "states_at_the_fermi_level_per_eV_per_atom": 0.16, "mean_states_per_eV_per_atom_in_ranges_from_the_fermi_level": {"−1.5 to 0 eV": 0.59, "−0.3 to 0 eV": 0.13, "0 to 0.3 eV": 0.42, "0 to 1.5 eV": 1.36}, "shares_at_the_fermi_level_percent": {"Pa 5f": 61, "Te 5p": 28, "Pa 6d": 4, "Cu 3d": 4, "Te 5s": 1, "the rest": 2}, "states_at_the_fermi_level_per_eV_per_atom_of_its_element": {"Cu 3d": 0.04, "Pa 6d": 0.041, "Pa 5f": 0.7, "Te 5s": 0.004, "Te 5p": 0.081}}, "structure": {"cell": {"a": 7.382, "b": 6.33, "c": 9.988, "beta": 108.88}, "sites": [["Rb", "2e", 0.2143, 0.25, 0.049], ["Cu", "2e", 0.7285, 0.25, 0.6672], ["Pa", "2e", 0.274, 0.25, 0.5616], ["Te", "2e", 0.5591, 0.25, 0.8493], ["Te", "2e", 0.565, 0.25, 0.4032], ["Te", "4f", 0.0163, 0.5064, 0.701]], "relaxed_in": "r²SCAN+rVV10", "starting_structure": "a calculated one from the Alexandria database"}, "ground_state": {"method": "r²SCAN+rVV10", "program": "our DFT code", "energy_above_hull_meV_per_atom": 9, "magnetic_order": "none"}, "notes_on_the_results": {"notes": ["Part of Pa 6d lies far down, among the s bands, which pull its lower mark down to −11.2 eV, and can pull its centre too, which comes out at −3.98 eV, so neither is given as a value.", "Within 1.5 eV of the Fermi level the density of states, per eV and atom and averaged over about 0.1 eV, is highest (3.26) at +0.50 eV. It stays above half of that from +0.33 to +0.97 eV. Within 1.5 eV of the Fermi level it is lowest (0.11) at −0.30 eV.", "The remaining notes are on the crystal's structure and ground state.", "Spin–orbit coupling takes the ground state's density of states at the Fermi level from 0.16 to 0.25 per eV per atom."]}, "run_times": {"this_property": ["Our DFT code, r²SCAN+rVV10 single point with density of states (14 atoms, 120 k-points, 770-point k-mesh for the density of states): 2.1 min on 16 vCPUs (Intel Xeon)."]}}